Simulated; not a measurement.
{"material": "amorphous Ge₂₈Te₅₆Se₁₆", "family": "selector and phase-change alloys", "design": {"base": "Te", "second": "Se", "second_percent": 16, "third": "Ge", "third_percent": 28, "fourth": null, "fourth_percent": 0}, "nominal_atomic_percent": {"Ge": 28.0, "Se": 16.0, "Te": 56.0}, "method": "One cell of this glass, which learned potentials quenched from the melt and DFT then relaxed. One cell's values scatter about the glass's. The melts were cooled under a load, which was chosen to bring six trial glasses near their measured densities. So fast a quench leaves more disorder than a real glass has, and the composition may really crystallise or unmix. VASP then calculated the cells in r²SCAN+rVV10 at one k-point, without spin. A cell counts as relaxed if no force is over 0.15 eV/Å. A learned potential proposes how the ions follow a strain or a field, and directions in which it slides are pinned. That can leave one cell's modulus a fifth too high. The moduli are Voigt's averages, an upper bound. Neighbours are counted within 0.4 Å of the sum of their covalent radii but not across four-membered rings, and their means are over the atoms. The mean bond length averages each kind of bond's median. The formation energy is from the elements' crystals and molecules, whose runs had their own cutoff and k-meshes, with no correction. The electrons' responses are plain r²SCAN's. The spectrum is of independent electrons on a finer mesh, with the empty bands raised by HSE06's shift. Tauc's line is fitted where α is 100,000 to 400,000 per cm. The index is at 1550 nm, from that spectrum alone. The index leaves out the defects' absorption, below the Tauc gap or under 0.25 eV in r²SCAN. A nearly gapless cell's index can be a fifth from the others'.", "check_against_measurements": {"summary": "Against measurements on chalcogenide films and glasses, this method's mean error, and its root-mean-square error in a change, were: density 3% low and 4% (32 cases, and 1 with no value); Young's modulus 14% low and 20% (32 cases); index 7% high and 11% (18 cases); dielectric constant κ 4% high and 24% (8 cases, and 2 with no value); Tauc gap 22% low and 29% (27 cases). Over amorphous materials of all sorts, they were 1% high and 2% for 50 bond lengths, and 1% high and 13% for 53 coordination numbers. Between like materials the Tauc gap did no better than predicting no change. There were too few cases to judge dielectric constant κ. No formation energy or thermal conductivity was compared.", "properties": {"density": {"bar": "met", "least_change_taken_as_resolved": "10%"}, "Young's modulus": {"bar": "missed, with an error in a change of 20%, against a bar of 13% and 44% for predicting no change", "least_change_taken_as_resolved": "22%"}, "refractive index": {"bar": "missed, with an error in a change of 11%, against a bar of 3.5% and 22% for predicting no change", "least_change_taken_as_resolved": "13%"}, "mean bond length": {"bar": "missed, with an error in a change of 2.7% among films, against a bar of 2% and 22% for predicting no change", "least_change_taken_as_resolved": "4%"}, "mean coordination number": {"bar": "missed, with an error in a change of 13% (15% among films), against a bar of 10% and 69% for predicting no change", "least_change_taken_as_resolved": "17%"}}, "failed": {"Tauc gap, between like materials": "an error in a change of 29%, against a bar of 9% and 24% for predicting no change"}}, "atoms_in_the_cell": {"Ge": 28, "Se": 16, "Te": 56}, "density_g_per_cm3": 5.134, "youngs_modulus_gpa": 18.452, "mean_coordination": 2.68, "mean_bond_length_angstrom": 2.627, "formation_energy_ev_per_atom": 0.013, "bulk_modulus_gpa": 16.266, "shear_modulus_gpa": 7.038, "failures": [], "structure_from_the_learned_potential": {"cubic_cell_side_angstrom": 14.886, "positions_angstrom": {"Ge": [[9.207, 6.562, 11.902], [10.527, 3.497, 0.563], [5.932, 14.319, 4.405], [6.56, 8.984, 2.991], [3.595, 7.472, 1.658], [12.626, 4.064, 7.152], [2.093, 10.832, 8.381], [11.368, 0.575, 8.271], [13.33, 10.372, 6.858], [14.273, 11.722, 12.887], [7.6, 5.55, 0.469], [3.248, 5.262, 4.619], [2.503, 0.423, 0.051], [12.636, 2.204, 3.762], [2.134, 5.525, 1.154], [1.978, 9.914, 10.727], [2.744, 1.291, 10.874], [6.784, 13.788, 13.822], [13.991, 10.493, 4.468], [13.027, 2.689, 10.803], [1.127, 7.884, 6.247], [4.294, 12.81, 1.45], [10.934, 5.767, 3.819], [10.428, 9.818, 4.057], [11.675, 8.709, 13.52], [3.936, 14.437, 7.497], [10.099, 12.315, 5.962], [1.077, 8.248, 13.881]], "Se": [[1.398, 4.719, 3.242], [5.254, 12.031, 14.307], [13.648, 13.661, 14.045], [7.235, 1.144, 5.472], [3.999, 3.405, 10.715], [1.043, 1.934, 1.296], [3.672, 14.48, 5.165], [12.297, 4.237, 2.484], [12.245, 11.299, 3.128], [9.792, 14.321, 9.646], [4.066, 7.434, 3.987], [2.894, 9.452, 6.635], [11.376, 7.809, 2.598], [1.952, 13.163, 1.212], [8.66, 14.071, 0.343], [13.3, 0.611, 9.673]], "Te": [[7.609, 4.812, 8.668], [7.092, 12.015, 4.727], [0.831, 12.434, 4.834], [9.605, 8.497, 0.378], [14.221, 2.572, 5.751], [5.794, 6.797, 9.177], [6.286, 0.87, 7.922], [7.428, 4.895, 12.746], [8.691, 7.514, 6.062], [3.831, 6.861, 12.691], [4.438, 9.165, 11.158], [8.261, 8.906, 12.652], [2.059, 5.541, 6.899], [5.701, 3.767, 1.21], [7.818, 12.536, 11.782], [0.676, 0.148, 12.601], [9.669, 1.422, 13.189], [1.964, 11.759, 12.562], [4.772, 3.412, 7.647], [14.259, 8.324, 8.108], [4.364, 10.773, 3.15], [5.947, 7.843, 0.505], [8.317, 13.126, 7.905], [10.571, 3.346, 11.408], [11.66, 6.168, 12.899], [10.793, 10.162, 11.472], [14.805, 6.064, 14.862], [10.981, 10.55, 7.809], [0.048, 12.434, 7.558], [5.46, 0.202, 1.975], [9.961, 12.415, 13.538], [5.897, 1.226, 13.023], [13.229, 11.476, 10.547], [6.202, 8.269, 6.806], [11.722, 1.139, 0.188], [0.09, 8.17, 3.862], [0.308, 7.992, 11.338], [8.78, 2.608, 2.483], [3.452, 3.928, 14.464], [2.591, 9.759, 1.024], [1.861, 0.753, 8.404], [9.697, 6.581, 9.345], [12.178, 6.365, 6.02], [10.398, 0.906, 4.098], [10.375, 2.87, 7.541], [2.236, 5.445, 10.914], [8.447, 5.092, 4.286], [12.154, 14.12, 6.164], [13.93, 4.652, 9.339], [4.422, 12.086, 8.549], [13.726, 9.844, 14.693], [8.546, 10.741, 2.172], [14.606, 2.729, 12.9], [5.157, 3.517, 4.816], [14.011, 0.544, 2.276], [4.956, 14.607, 10.9]]}}, "structure_relaxed_by_dft": {"cubic_cell_side_angstrom": 15.004, "positions_angstrom": {"Ge": [[9.17, 6.885, 12.082], [10.616, 3.497, 0.504], [5.857, 14.669, 4.622], [6.589, 8.933, 3.21], [3.696, 7.404, 1.597], [12.539, 3.851, 7.211], [2.188, 10.782, 8.498], [11.345, 0.35, 8.359], [13.583, 10.349, 7.005], [14.516, 11.778, 12.966], [7.542, 5.474, 0.028], [3.356, 5.277, 4.606], [2.482, 0.415, 0.321], [12.696, 2.067, 3.773], [2.116, 5.533, 1.202], [2.166, 9.811, 10.835], [2.775, 1.382, 10.948], [6.729, 13.99, 14.026], [14.143, 10.509, 4.592], [13.039, 2.666, 10.898], [1.226, 7.926, 6.252], [4.323, 12.91, 1.637], [11.2, 5.704, 3.689], [10.47, 10.208, 4.393], [11.843, 8.765, 13.861], [3.824, 14.63, 7.612], [10.334, 12.142, 6.155], [1.211, 8.259, 14.038]], "Se": [[1.435, 4.732, 3.324], [5.336, 12.157, 14.625], [13.952, 13.731, 14.121], [7.11, 1.256, 5.829], [4.106, 3.432, 10.717], [0.8, 1.865, 1.369], [3.562, 14.792, 5.29], [12.546, 4.095, 2.463], [12.409, 11.276, 3.194], [9.816, 14.066, 9.592], [4.105, 7.48, 3.958], [2.979, 9.515, 6.654], [11.813, 7.79, 2.709], [1.96, 13.218, 1.405], [8.645, 14.546, 0.307], [13.157, 0.49, 9.939]], "Te": [[8.009, 5.69, 8.326], [6.982, 12.35, 4.876], [0.874, 12.473, 4.941], [9.913, 8.532, 0.854], [14.193, 2.367, 5.875], [5.348, 6.507, 7.943], [6.143, 0.593, 8.398], [7.375, 5.077, 12.319], [9.167, 7.856, 5.909], [3.86, 6.718, 12.764], [4.593, 8.938, 11.175], [8.367, 9.088, 13.244], [2.189, 5.613, 6.916], [5.728, 3.659, 0.879], [7.837, 12.739, 12.022], [0.809, 0.201, 12.677], [9.453, 1.73, 13.347], [2.084, 11.769, 12.564], [5.157, 3.757, 7.63], [14.51, 8.268, 8.173], [4.421, 10.852, 3.32], [5.885, 7.682, 0.172], [8.372, 13.14, 7.562], [10.639, 3.591, 11.517], [11.585, 6.163, 13.057], [10.846, 10.373, 11.935], [14.908, 6.17, 0.059], [11.308, 10.63, 8.079], [0.188, 12.434, 7.673], [5.367, 0.271, 2.128], [10.009, 12.715, 13.783], [5.659, 1.217, 13.168], [13.275, 11.539, 10.727], [6.844, 9.223, 5.989], [11.689, 1.116, 15.003], [0.106, 8.193, 3.917], [0.412, 7.985, 11.458], [8.832, 2.66, 2.486], [3.314, 3.916, 14.531], [2.727, 9.742, 1.072], [1.761, 0.828, 8.539], [9.489, 7.644, 9.598], [12.239, 6.155, 6.041], [10.384, 0.911, 4.203], [10.301, 2.671, 7.771], [2.266, 5.386, 10.863], [8.642, 5.157, 3.868], [12.169, 14.142, 6.1], [13.953, 4.525, 9.294], [4.383, 12.234, 8.553], [14.017, 9.937, 14.833], [8.687, 10.82, 2.427], [14.671, 2.692, 12.958], [5.311, 3.574, 4.81], [13.891, 0.375, 2.174], [4.844, 14.608, 11.014]]}}, "run_times": ["melt and quench on a learned NEP in LAMMPS, and an anneal on PET-MAD-S 1.6, 6 runs (100 atoms): 673 to 742 s each on 4 vCPUs (Intel Xeon).", "r²SCAN+rVV10 relaxation in VASP, 6 runs (100 atoms): 939 to 1,216 s each on 16 vCPUs (AMD EPYC, Intel Xeon).", "r²SCAN response to a field in VASP, 4 runs (100 atoms): 1,127 to 3,684 s each on 16 vCPUs (AMD EPYC, Intel Xeon).", "r²SCAN+rVV10 force constants in VASP, 4 runs (100 atoms): 676 to 1,072 s each on 16 vCPUs (AMD EPYC).", "r²SCAN+rVV10 elastic constants in VASP, 6 runs (100 atoms): 719 to 1,774 s each on 16 vCPUs (AMD EPYC, Intel Xeon).", "HSE06 levels in VASP, 4 runs (100 atoms): 171 to 262 s each on 16 vCPUs (AMD EPYC, Intel Xeon).", "r²SCAN optical spectrum in VASP, 4 runs (100 atoms): 583 to 949 s each on 16 vCPUs (AMD EPYC, Intel Xeon)."]}